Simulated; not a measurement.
{"formula": "Si2CN4", "space_group": "Aea2", "property": "a dopant's or impurity's charge states, levels and formation energy", "of": {"defect": "Ni on Si's site"}, "series": ["Guests on Si's site in Si2CN4 (Aea2)", "Ni on Si's site in different crystals"], "results": {"r²SCAN": {"method": {"name": "r²SCAN supercell at one k-point, searched from several starting structures in PBEsol, corrected for its size, and set against HSE06's band edges, with the energies of the states that are stable or nearly so from a larger supercell of 168 atoms", "program": "VASP 6.6.1 for the supercells and the alignment of the band edges, and our DFT code for the host's permittivities, gap in HSE06 and competing phases, with our own scripts for the search, the relaxations and the size correction", "known_error": "As it's run here, against 45 measured levels of 3d metals on a site (19 in Si or Ge), this method was 0.21 eV off on average, or 17% of the gap (101% at worst), and mostly too high, where guessing mid-gap is 24% off. Any that it didn't find in the gap (8) count as at its edge. That missed our pass mark, since it often mistook the change from one guest to another. As it's run here, 30 levels of 3d metals were 0.19 eV from measured ones on average, or 22% of their mean depth, and mostly too high. Any that it didn't find in the gap (1) count as at its edge. The tests of the method as it's run here weren't blind: the calculation, and our rules for which values count, were refined after results on those cases had been seen, though nothing was fitted to them. With earlier builds and no larger supercell, a blind test passed our mark on 28 levels of Ti to Cu, nearly all in tetrahedral semiconductors, whose depths were 0.18 eV from measured ones on average (21% of the mean depth), though both in gaps of over 3.5 eV were 0.8 eV too high. Formation energies were checked only for 8 interstitial 3d metals in Si, and were 0.43 eV (16%) from measured ones on average, and mostly too low.", "formation_energies": "They are VASP's, all lowered by 0.09 eV, which is our DFT code's difference from it on single points at a charge of −1, each with its own elements. That is because VASP's PAW files here are lighter."}, "values": {"host_band_gap_in_HSE06_eV": 5.77, "stable_charges": [1, 0, -1, -2], "further_charges_may_be_stable": true, "transition_levels": [{"charges": "+1/0", "above_valence_band_eV": 0.58, "below_conduction_band_eV": 5.19}, {"charges": "0/-1", "above_valence_band_eV": 1.31, "below_conduction_band_eV": 4.46}, {"charges": "-1/-2", "above_valence_band_eV": 3.04, "below_conduction_band_eV": 2.73}], "formation_energy_with_fermi_level_at_valence_band_top_eV": {"+1": 3.02, "0": 3.6, "-1": 4.91, "-2": 7.96, "-3": 13.82, "-4": 20.12}, "formation_energy_with_fermi_level_in_mid_gap_eV": 2.03, "growth_for_these_energies": {"chemical_potentials_from_elements_at_0_K_eV": {"Ni": 0.0, "Si": -2.98}, "in_equilibrium_with": ["the phases into which the crystal would decompose, in its place", "elemental Ni", "solid Si₃N₄ from the Materials Project"]}, "unpaired_electrons": {"+1": null, "0": null, "-1": 3, "-2": 2}, "capture_of_a_carrier": {"charge_before": -2, "captures": "hole", "zero_phonon_line_eV": 3.04, "relaxation_energy_eV": 0.63, "mean_phonon_energy_meV": 98, "huang_rhys_factor": null, "classical_barrier_to_nonradiative_capture_eV": 2.32, "emission_peak_if_radiative_eV": 2.41, "emission_width_at_300_K_eV": 0.6}}, "bader_charges": {"method": "Bader's partition of r²SCAN's density in our DFT code, on VASP's structures and spins, in units of e. They are usually much smaller than formal charges.", "by_the_cell's_charge": {"+2": {"guest": 1.32, "atom_that_it_replaces": 3.25, "nearest_neighbours": [{"element": "N", "count": 4, "mean_charge": -1.63, "in_the_perfect_crystal": -2.26}]}, "+1": {"guest": 1.33, "atom_that_it_replaces": 3.25, "nearest_neighbours": [{"element": "N", "count": 4, "mean_charge": -1.7, "in_the_perfect_crystal": -2.26}]}, "0": {"guest": 1.34, "atom_that_it_replaces": 3.25, "nearest_neighbours": [{"element": "N", "count": 4, "mean_charge": -1.82, "in_the_perfect_crystal": -2.26}]}, "−1": {"guest": 1.32, "atom_that_it_replaces": 3.25, "nearest_neighbours": [{"element": "N", "count": 4, "mean_charge": -1.94, "in_the_perfect_crystal": -2.26}]}, "−2": {"guest": 1.16, "atom_that_it_replaces": 3.25, "nearest_neighbours": [{"element": "N", "count": 4, "mean_charge": -2.04, "in_the_perfect_crystal": -2.26}]}}}, "second_code": {"method": "Our DFT code repeated the stable states in r²SCAN as single points on VASP's structures and spins, with its own PAW files and its own energies of the elements. It then searched each for a lower electronic state, with the spin free and the atoms held. The structures, the band edges, any change in a larger supercell and any hydrogen-like estimate are taken from the first calculation, so those aren't checked.", "levels_above_valence_band": {"(+1/0)": {"VASP_eV": 0.58, "dft_eV": 0.57, "difference_as_percent_of_the_gap": -0.2}, "(0/−1)": {"VASP_eV": 1.31, "dft_eV": 1.3, "difference_as_percent_of_the_gap": -0.1}, "(−1/−2)": {"VASP_eV": 3.04, "dft_eV": 3.04, "difference_as_percent_of_the_gap": 0.0}}, "formation_energy_from_the_elements_in_mid_gap": {"VASP_eV": 5.1, "dft_eV": 5.0, "difference_as_percent": -1.8}, "search_by_charge": {"+2": "It found no state more than 0.05 eV lower.", "+1": "It found no state more than 0.05 eV lower.", "0": "It found no state more than 0.05 eV lower.", "−1": "It found no state more than 0.05 eV lower.", "−2": "It found no state more than 0.05 eV lower."}}}, "HSE06": {"method": {"name": "HSE06 supercell at one k-point, with the atoms relaxed from where r²SCAN left them after a search in PBEsol, and also from where the other hybrid did, and corrected for its size, with r²SCAN's changes of energy in a larger supercell of 168 atoms", "program": "Our DFT code, after the semilocal runs in VASP 6.6.1, with our own scripts for the search, the relaxations and the size correction", "known_error": "As it's run here, against 45 measured levels of 3d metals on a site (19 in Si or Ge), this method was 0.18 eV off on average, or 16% of the gap (101% at worst), where guessing mid-gap is 24% off. Any that it didn't find in the gap (7) count as at its edge. That missed our pass mark, since it often mistook the change from one guest to another. As it's run here, 30 levels of 3d metals were 0.18 eV from measured ones on average, or 21% of their mean depth. Any that it didn't find in the gap (5) count as at its edge. The tests of the method as it's run here weren't blind: the calculation, and our rules for which values count, were refined after results on those cases had been seen, though nothing was fitted to them."}, "values": {"host_band_gap_eV": 5.78, "stable_charges": [1, 0, -1, -2], "further_charges_may_be_stable": true, "transition_levels": [{"charges": "+1/0", "above_valence_band_eV": 0.34, "below_conduction_band_eV": 5.45}, {"charges": "0/-1", "above_valence_band_eV": 0.88, "below_conduction_band_eV": 4.91}, {"charges": "-1/-2", "above_valence_band_eV": 2.6, "below_conduction_band_eV": 3.19}], "capture_of_a_carrier": {"charge_before": -1, "captures": "electron", "zero_phonon_line_eV": 3.19, "relaxation_energy_eV": 0.87, "mean_phonon_energy_meV": 113, "huang_rhys_factor": null, "classical_barrier_to_nonradiative_capture_eV": 1.55, "emission_peak_if_radiative_eV": 2.32, "emission_width_at_300_K_eV": 0.75}}}, "DD-RSH-CAM": {"method": {"name": "DD-RSH-CAM supercell at one k-point, with the atoms relaxed from where r²SCAN left them after a search in PBEsol, and also from where the other hybrid did, and corrected for its size, with r²SCAN's changes of energy in a larger supercell of 168 atoms", "program": "Our DFT code, after the semilocal runs in VASP 6.6.1, with our own scripts for the search, the relaxations and the size correction", "known_error": "As it's run here, against 42 measured levels of 3d metals on a site (19 in Si or Ge), this method was 0.23 eV off on average, or 19% of the gap (89% at worst), where guessing mid-gap is 24% off. Any that it didn't find in the gap (7) count as at its edge. That missed our pass mark, since it often mistook the change from one guest to another. It gave no value for 3 more. As it's run here, 27 levels of 3d metals were 0.44 eV from measured ones on average, or 51% of their mean depth. We count that as a miss. Any that it didn't find in the gap (7) count as at its edge. It gave no value for 3 more, which may be the harder ones. The tests of the method as it's run here weren't blind: the calculation, and our rules for which values count, were refined after results on those cases had been seen, though nothing was fitted to them."}, "values": {"host_band_gap_eV": 7.46, "stable_charges": null, "transition_levels": [{"charges": "+2/+1", "above_valence_band_eV": null, "below_conduction_band_eV": null}, {"charges": "+1/0", "above_valence_band_eV": 1.44, "below_conduction_band_eV": 6.02}, {"charges": "0/-1", "above_valence_band_eV": 1.68, "below_conduction_band_eV": 5.78}, {"charges": "-1/-2", "above_valence_band_eV": 3.12, "below_conduction_band_eV": 4.33}], "capture_of_a_carrier": {"charge_before": -1, "captures": "electron", "zero_phonon_line_eV": 4.33, "relaxation_energy_eV": 1.01, "mean_phonon_energy_meV": 112, "huang_rhys_factor": null, "classical_barrier_to_nonradiative_capture_eV": 2.73, "emission_peak_if_radiative_eV": 3.32, "emission_width_at_300_K_eV": 0.8}}}}, "agreement": "The functionals r²SCAN and HSE06 agree that this defect can turn positive (a donor level) or negative (an acceptor level), and that it is stable at a charge of +1, 0, −1 and −2. A level counts here however deep it is, and needn't dope the crystal. Further charges may be stable in each. The defect has no settled list of charges in DD-RSH-CAM. Of the levels that can be compared, (+1/0) differs most: r²SCAN, HSE06 and DD-RSH-CAM put it 10%, 6% and 19% of the way up their gaps, and differ by 13% of the gap. Levels that aren't settled in DD-RSH-CAM are left out of this comparison, and may differ more. These results aren't independent: the hybrids start from r²SCAN's structures and spins, or from each other's, and try no other charge, and r²SCAN takes HSE06's band edges.", "formation_energy_from_the_elements_in_mid_gap": {"about": "The guest comes from its element at 0 K, and any atom that it replaces returns to its own, so no compound limits their chemical potentials. The Fermi level is in the middle of HSE06's gap, and each method has its own lowest charge there. The elements have r²SCAN's structures and magnetic orders in each method, but for weak moments and moves worth under 0.05 eV, and any change that r²SCAN found in a larger supercell is added in each. Unless it's noted otherwise, the r²SCAN and rev-vdW-DF2 values are VASP's, shifted by our DFT code's difference from it on single points in r²SCAN. The HSE06 value comes from the same code and supercells as its levels, with no dispersion forces. The rev-vdW-DF2 value comes from single points in VASP on r²SCAN's structures and spins, at each charge within 0.5 eV of the lowest in r²SCAN. HSE06's and rev-vdW-DF2's formation energies haven't been checked against measurements. The charge in mid-gap is −1 in r²SCAN, −2 in HSE06, −1 in rev-vdW-DF2. HSE06's value rests on elemental Ni, and a hybrid is poorly suited to a magnetic metal.", "r²SCAN": {"program": "VASP, shifted towards our DFT code", "charge": -1, "energy_eV": 5.0}, "HSE06": {"program": "our DFT code", "charge": -2, "energy_eV": 4.36, "by_charge_with_fermi_level_at_valence_band_top_eV": {"+1": 6.33, "0": 6.67, "−1": 7.54, "−2": 10.14}}, "rev-vdW-DF2": {"program": "VASP, shifted towards our DFT code", "charge": -1, "energy_eV": 5.21}, "agreement": {"on_the_sign": "they agree", "spread_eV": 0.85, "spread_as_percent_of_the_mean_size": 18}}, "explaining_quantities": {"about": "These are for the first supercell, and the charges that came out stable, except those whose energy is only an estimate. Each functional relaxes from the last one's structure, and stops once it's predicted to gain under 8 meV more (16 in r²SCAN, after its first step), so distances may be a few hundredths of an Å off its own minimum, or still the last one's. One k-point can split bonds that should be equal, by as much as 6% for a soft centre in a narrow gap, and so a splitting of that size doesn't show a real distortion. A guest's move off its site may be false too. Orbitals are Kohn–Sham ones at the supercell's one k-point, which misses the band edges, and count from that functional's own valence-band top with no correction for the cell's charge, so they aren't transition levels. The nearest atoms needn't all be bonded.", "host_band_edges_on_r²SCAN's_structure_with_the_mean_potentials_aligned": {"r²SCAN": {"valence_band_top_eV": 0.0, "conduction_band_bottom_eV": 4.94}, "HSE06": {"valence_band_top_eV": -0.61, "conduction_band_bottom_eV": 5.17}}, "host_static_permittivity_in_r²SCAN_principal_values": [5.0, 5.1, 8.9], "r²SCAN": {"moments_and_shares": "within VASP's atomic spheres", "nearest_atoms_of_the_replaced_atom_Å": {"N": [1.69, 1.72, 1.73, 1.73]}, "by_charge": {"+2": {"is_settled": false, "nearest_atoms_Å": {"N": [1.8, 1.85, 1.85, 1.89]}, "guest_off_its_site_Å": 0.1, "largest_move_of_a_host_atom_Å": 0.35, "the_cell's_moment_μB": 4, "moment_on_the_guest_μB": 1.59, "highest_filled_orbital": {"eV": -0.06, "percent_on_the_guest": 1}, "lowest_empty_orbital": {"eV": 0.09, "percent_on_the_guest": 18}}, "+1": {"is_settled": false, "nearest_atoms_Å": {"N": [1.8, 1.86, 1.87, 1.88]}, "guest_off_its_site_Å": 0.1, "largest_move_of_a_host_atom_Å": 0.34, "the_cell's_moment_μB": 5, "moment_on_the_guest_μB": 1.82, "highest_filled_orbital": {"eV": -0.01, "percent_on_the_guest": 16}, "lowest_empty_orbital": {"eV": 0.29, "percent_on_the_guest": 13}}, "0": {"is_settled": false, "nearest_atoms_Å": {"N": [1.82, 1.87, 1.87, 1.9]}, "guest_off_its_site_Å": 0.1, "largest_move_of_a_host_atom_Å": 0.37, "the_cell's_moment_μB": 4, "moment_on_the_guest_μB": 1.84, "highest_filled_orbital": {"eV": 0.17, "percent_on_the_guest": 12}, "lowest_empty_orbital": {"eV": 0.54, "percent_on_the_guest": 35}}, "-1": {"nearest_atoms_Å": {"N": [1.84, 1.9, 1.9, 1.91]}, "guest_off_its_site_Å": 0.16, "largest_move_of_a_host_atom_Å": 0.53, "the_cell's_moment_μB": 3, "moment_on_the_guest_μB": 1.82, "highest_filled_orbital": {"eV": 0.4, "percent_on_the_guest": 35}, "lowest_empty_orbital": {"eV": 1.68, "percent_on_the_guest": 70}}, "-2": {"nearest_atoms_Å": {"N": [1.91, 1.94, 1.95, 1.98]}, "guest_off_its_site_Å": 0.28, "largest_move_of_a_host_atom_Å": 0.83, "the_cell's_moment_μB": 2, "moment_on_the_guest_μB": 1.58, "highest_filled_orbital": {"eV": 1.69, "percent_on_the_guest": 72}, "lowest_empty_orbital": {"eV": 3.61, "percent_on_the_guest": 87}}}}, "HSE06": {"moments_and_shares": "Hirshfeld's and Voronoi's, in our DFT code", "nearest_atoms_of_the_replaced_atom_Å": {"N": [1.69, 1.72, 1.73, 1.73]}, "by_charge": {"+1": {"nearest_atoms_Å": {"N": [1.79, 1.86, 1.88, 1.89]}, "guest_off_its_site_Å": 0.14, "largest_move_of_a_host_atom_Å": 0.4, "the_cell's_moment_μB": 5, "moment_on_the_guest_μB": 1.96, "highest_filled_orbital": {"eV": 0.01, "percent_on_the_guest": 5}, "lowest_empty_orbital": {"eV": 1.09, "percent_on_the_guest": 4}}, "0": {"nearest_atoms_Å": {"N": [1.81, 1.86, 1.87, 1.91]}, "guest_off_its_site_Å": 0.14, "largest_move_of_a_host_atom_Å": 0.37, "the_cell's_moment_μB": 4, "moment_on_the_guest_μB": 2.0, "highest_filled_orbital": {"eV": 0.18, "percent_on_the_guest": 3}, "lowest_empty_orbital": {"eV": 1.23, "percent_on_the_guest": 9}}, "-1": {"nearest_atoms_Å": {"N": [1.83, 1.88, 1.89, 1.89]}, "guest_off_its_site_Å": 0.15, "largest_move_of_a_host_atom_Å": 0.49, "the_cell's_moment_μB": 3, "moment_on_the_guest_μB": 2.01, "highest_filled_orbital": {"eV": 0.2, "percent_on_the_guest": 5}, "lowest_empty_orbital": {"eV": 2.93, "percent_on_the_guest": 61}}, "-2": {"nearest_atoms_Å": {"N": [1.94, 1.95, 1.97, 2.0]}, "guest_off_its_site_Å": 0.27, "largest_move_of_a_host_atom_Å": 0.83, "the_cell's_moment_μB": 2, "moment_on_the_guest_μB": 1.7, "highest_filled_orbital": {"eV": 1.04, "percent_on_the_guest": 34}, "lowest_empty_orbital": {"eV": 5.24, "percent_on_the_guest": 73}}}}, "DD-RSH-CAM": {"moments_and_shares": "Hirshfeld's and Voronoi's, in our DFT code", "nearest_atoms_of_the_replaced_atom_Å": {"N": [1.69, 1.72, 1.73, 1.73]}, "by_charge": {"+2": {"is_settled": false, "nearest_atoms_Å": {"N": [1.94, 1.96, 1.98, 1.99]}, "guest_off_its_site_Å": 0.3, "largest_move_of_a_host_atom_Å": 0.78, "the_cell's_moment_μB": 4, "moment_on_the_guest_μB": 1.93, "highest_filled_orbital": {"eV": -0.1, "percent_on_the_guest": 0}, "lowest_empty_orbital": {"eV": 2.88, "percent_on_the_guest": 2}}, "+1": {"is_settled": false, "nearest_atoms_Å": {"N": [1.87, 1.95, 2.0, 2.0]}, "guest_off_its_site_Å": 0.32, "largest_move_of_a_host_atom_Å": 0.75, "the_cell's_moment_μB": 5, "moment_on_the_guest_μB": 1.96, "highest_filled_orbital": {"eV": 0.3, "percent_on_the_guest": 4}, "lowest_empty_orbital": {"eV": 3.41, "percent_on_the_guest": 7}}, "0": {"is_settled": false, "nearest_atoms_Å": {"N": [1.81, 1.85, 1.85, 1.95]}, "guest_off_its_site_Å": 0.15, "largest_move_of_a_host_atom_Å": 0.33, "the_cell's_moment_μB": 4, "moment_on_the_guest_μB": 2.37, "highest_filled_orbital": {"eV": 0.14, "percent_on_the_guest": 1}, "lowest_empty_orbital": {"eV": 3.22, "percent_on_the_guest": 6}}, "-1": {"is_settled": false, "nearest_atoms_Å": {"N": [1.83, 1.88, 1.88, 1.88]}, "guest_off_its_site_Å": 0.11, "largest_move_of_a_host_atom_Å": 0.37, "the_cell's_moment_μB": 3, "moment_on_the_guest_μB": 2.39, "highest_filled_orbital": {"eV": 0.12, "percent_on_the_guest": 1}, "lowest_empty_orbital": {"eV": 5.66, "percent_on_the_guest": 66}}, "-2": {"is_settled": false, "nearest_atoms_Å": {"N": [1.96, 1.97, 1.99, 2.01]}, "guest_off_its_site_Å": 0.26, "largest_move_of_a_host_atom_Å": 0.81, "the_cell's_moment_μB": 2, "moment_on_the_guest_μB": 1.85, "highest_filled_orbital": {"eV": 0.64, "percent_on_the_guest": 6}, "lowest_empty_orbital": {"eV": 7.67, "percent_on_the_guest": 0}}}}}, "structure": {"host": {"relaxed_in": "r²SCAN", "relaxed_by": "our DFT code", "cell": {"a": 5.467, "b": 13.926, "c": 4.85}, "sites": [["Si", "8b", 0.097, 0.2023, 0], ["C", "4a", 0, 0, 0.0491], ["N", "8b", 0.0282, 0.0856, 0.0553], ["N", "8b", 0.1257, 0.228, 0.6543]], "starting_structure": "a calculated one from the Materials Project"}, "defect_in_r²SCAN": {"supercell_vectors_Å": [[10.935, 0.0, 0.0], [5.467, -6.963, -7.274], [5.467, 6.963, -7.274]], "the_16_nearest_atoms_from_the_guest_by_charge_Å": {"+2, not settled": [["N", -0.64, -1.64, 0.38], ["N", 0.26, 0.51, -1.75], ["N", 1.62, 0.5, 0.76], ["N", -1.21, 1.21, 0.8], ["C", -0.58, -2.85, 0.27], ["Si", 1.72, 0.1, 2.45], ["Si", -1.04, 1.43, -2.45], ["Si", 1.78, 0.06, -2.46], ["Si", -1.02, 1.45, 2.5], ["Si", -2.72, 1.45, -0.03], ["Si", 2.85, 1.43, -0.04], ["N", -2.51, 1.02, -1.68], ["N", 0.2, 0.44, 3.18], ["N", 2.01, -1.56, -2.1], ["N", 2.98, 1.03, -1.7], ["N", 2.07, -1.54, 2.58]], "+1, not settled": [["N", -0.6, -1.65, 0.39], ["N", 0.26, 0.46, -1.78], ["N", 1.64, 0.46, 0.77], ["N", -1.21, 1.2, 0.79], ["C", -0.55, -2.85, 0.28], ["Si", 1.74, 0.07, 2.45], ["Si", -1.01, 1.41, -2.47], ["Si", -1.0, 1.42, 2.49], ["Si", 1.79, 0.03, -2.48], ["Si", -2.72, 1.44, -0.03], ["Si", 2.86, 1.38, -0.04], ["N", -2.5, 1.02, -1.69], ["N", 0.22, 0.43, 3.17], ["N", 2.04, -1.59, -2.15], ["N", 2.99, 0.98, -1.7], ["N", 2.1, -1.56, 2.64]], "0, not settled": [["N", -0.64, -1.67, 0.32], ["N", 0.27, 0.4, -1.81], ["N", 1.67, 0.4, 0.74], ["N", -1.2, 1.26, 0.76], ["C", -0.57, -2.87, 0.26], ["Si", 1.75, 0.06, 2.41], ["Si", -0.99, 1.35, -2.48], ["Si", -1.01, 1.43, 2.43], ["Si", -2.69, 1.41, -0.04], ["Si", 1.8, 0.01, -2.5], ["Si", 2.84, 1.36, -0.05], ["N", -2.48, 0.97, -1.7], ["N", 0.22, 0.41, 3.13], ["N", 2.13, -1.62, -2.25], ["N", 2.99, 0.98, -1.72], ["N", -0.61, 2.95, -2.13]], "-1": [["N", -0.73, -1.62, 0.48], ["N", 0.27, 0.36, -1.84], ["N", 1.72, 0.38, 0.73], ["N", -1.16, 1.33, 0.74], ["C", -0.58, -2.81, 0.32], ["Si", -0.93, 1.37, -2.46], ["Si", 1.77, 0.11, 2.39], ["Si", -0.98, 1.48, 2.41], ["Si", -2.65, 1.48, -0.05], ["Si", 1.8, 0.07, -2.49], ["Si", 2.83, 1.38, -0.04], ["N", -2.46, 1.06, -1.72], ["N", 0.25, 0.5, 3.13], ["N", 2.28, -1.55, -2.31], ["N", 3.01, 1.05, -1.73], ["N", -0.56, 3.01, -2.17]], "-2": [["N", -0.63, -1.53, 0.96], ["N", 0.27, 0.53, -1.85], ["N", 1.74, 0.51, 0.73], ["N", -1.14, 1.45, 0.73], ["C", -0.54, -2.68, 0.6], ["Si", 1.78, 0.27, 2.37], ["Si", -0.97, 1.61, 2.38], ["Si", -0.92, 1.54, -2.45], ["Si", 1.78, 0.25, -2.48], ["Si", -2.61, 1.61, -0.03], ["Si", 2.83, 1.52, -0.03], ["N", 0.28, 0.68, 3.14], ["N", -2.45, 1.22, -1.72], ["N", 2.26, -1.38, -2.3], ["N", 3.02, 1.21, -1.72], ["N", 2.16, -1.34, 2.85]]}}}, "notes": {"on all the methods": ["Charges from +2 to −4 were calculated, in a supercell of 84 atoms whose images lie 10.9 Å apart. There, at one mean-value k-point, away from Γ, VASP relaxed 119 defect structures with PBEsol, and then, with r²SCAN, the best at each charge that the defect held. A relaxation stops, often at its first step in the second functional, once it is predicted to gain under 4 meV more in the first or 8 meV in the second (16 after its first step), and that gain is counted. One that runs out of steps may have up to 50 meV left. The size correction (after Kumagai and Oba) uses a static permittivity of 5.0 to 8.9 by axis. Of the structures in PBEsol, 52 began from random distortions, at charges of +2, +1, 0, −1, −2, −3 and −4. Where PBEsol left other forms near the best there, the lowest few were relaxed in r²SCAN too. That stage, with its finds carried to nearby charges, lowered the first supercell's own state by 0.17 eV at −3 and 0.21 eV at −4.", "Only the nearest neighbours are listed, so longer bonds may be left out.", "Every value leaves out spin–orbit coupling, which in r²SCAN hardly changes the host's gap.", "The host was relaxed with its symmetry kept. On a coarser k-mesh that both codes took, VASP's gap with the supercell's PAW files differs from our DFT code's in HSE06 by +0.001 eV (+0.0%), and in DD-RSH-CAM by +0.026 eV (+0.4%).", "DD-RSH-CAM's share of exact exchange comes from the electronic permittivity in r²SCAN, and wasn't made self-consistent. Fitted to the screening in the random-phase approximation on r²SCAN's bands, its inverse range is 1.31 Å⁻¹.", "The search can still miss a lower structure. In 91 settled defects of a random sample, twelve further random starting structures at each charge that they held lowered the least energy at some Fermi level by over 0.1 eV in 11, in r²SCAN's first supercell. The median of those falls was 0.4 eV (17% of the gap), and the largest 1.9 eV. Counting unstable charges too, 27 of 424 states fell by over 0.1 eV. This record's values include no such further random structures.", "At a charge of −3 and −4, the stage with random starts replaced the search's earlier state, for a gain of under 0.5 eV. That earlier state didn't go on to any larger supercell or hybrid, where it could be the lower. ", "To scale any error here, 0.1 eV is 1.7% of this crystal's gap in HSE06. The tests and other runs of ours that the methods' notes cite mostly used earlier builds of the programs."], "on r²SCAN": ["Aligned by the mean electrostatic potential, HSE06's valence-band top lies 0.61 eV below r²SCAN's, and its conduction-band bottom 0.23 eV above r²SCAN's, whose gap is 4.94 eV with the supercell's settings. Unless it is said below, a deep level stays put while those edges move, so its depth changes by that edge's shift.", "With r²SCAN, VASP also relaxed the states that are stable or nearly so in a larger supercell, of 168 atoms whose images lie 13.9 Å apart, and corrected them likewise. That changed their energies by +0.02 eV at +1, +0.03 eV at 0, +0.04 eV at −1, +0.11 eV at −2, +0.19 eV at −3 and +0.56 eV at −4. One more state was run in that cell, but at a charge of +2, a carrier that was held in the first cell didn't stay localised there by our test, which can be too strict, so its energy is less sure. The results include those changes, while the structures and the relaxation that follows a capture are the first cell's. Any other charge takes the change of the nearest one that was repeated. Counting from the valence-band top, the first cell alone gave (+2/+1) at 0.01 eV; (+1/0) at 0.57 eV; (0/−1) at 1.29 eV; (−1/−2) at 2.98 eV. Not all of that is settled.", "It isn't clear whether one of its orbitals shifts with a band edge from r²SCAN to HSE06, which leaves its level (+2/+1) unsettled.", "At a charge of −2, with two unpaired electrons and 87% of the atoms' spin on one Ni, it has 4 N at 1.91 to 1.98 Å, where Si had 4 N at 1.69 to 1.73 Å, and lies 0.3 Å off the site, and one N atom has moved 0.8 Å off its site. At a charge of −1, with three unpaired electrons and 70% of the atoms' spin on one Ni, it has 4 N at 1.84 to 1.91 Å, where Si had 4 N at 1.69 to 1.73 Å. At a charge of 0, with four unpaired electrons and 54% of the atoms' spin on one Ni, it has 4 N at 1.82 to 1.90 Å, where Si had 4 N at 1.69 to 1.73 Å. At a charge of +1, with five unpaired electrons and 43% of the atoms' spin on one Ni, it has 4 N at 1.80 to 1.88 Å, where Si had 4 N at 1.69 to 1.73 Å. At a charge of +2, with four unpaired electrons and 40% of the atoms' spin on one Ni, it has 4 N at 1.80 to 1.89 Å, where Si had 4 N at 1.69 to 1.73 Å.", "By these energies the crystal can't form from N₂ at 1000 K and 1 bar (−1.03 eV for N), so, of the growths that its competing phases allow, the one that needs the least of that gas is taken, whether or not it is the best. These energies put the crystal 82 meV per atom above its competing phases of other formulas, so it is taken as level with them, which narrows the chemical potentials' range or fixes them.", "At a charge of −2 the defect can capture a hole from the valence-band top, which frees 3.04 eV. The atoms then move, by 2.6 amu^½ Å in mass-weighted distance, and give 0.63 eV to phonons, so the emission peaks at 2.41 eV. Of that relaxation, 0.23 eV is the correction for the cell's size, mostly for the ions' polarisation beyond it. The motion and its forces are only those within the cell. By the forces that set off that motion, the phonons' mean energy is 98 meV. That makes the band 0.59 eV wide at half its height in the cold, and 0.60 eV at 300 K. The two states' parabolas cross 2.3 eV up, which is the classical barrier to capture without light. Any error in HSE06's gap passes into these energies. Stiff modes rule the phonons' mean energy, and far softer ones the atoms' motion, so that Huang–Rhys factor can't be trusted. This isn't the light of a transition within Ni's own d or f shells, which wasn't calculated. The hole is taken from its band's edge, though by this method it first traps itself in this crystal, by 0.30 eV, which would lower the zero-phonon line by as much. In our tests of an earlier version of this method in GaN, emission peaks were 0.15 to 0.9 eV too low, or 4 to 26% of its gap.", "Where Ni has a partly filled d or f shell, its levels are less sure, since r²SCAN misplaces such a shell. The spin isn't settled, since in the first supercell, with two unpaired electrons the charge of +2 lies only about 0.01 eV higher than with four; and with three unpaired electrons the charge of +1 lies only about 0.04 eV higher than with five; and with two unpaired electrons the charge of 0 lies only about 0.09 eV higher than with four.", "At a charge of +2, but for the move of the valence-band top to HSE06's, holes are bound hardly more deeply than in the perfect crystal, if at all, and may lie on the host. So that charge isn't counted. Whether a charge more positive than +1 is stable isn't known, since that turns on an energy that this method can't give.", "These numbers aren't settled, and are only for information. With the Fermi level at the valence-band top, the formation energy came out at 3.02 eV at a charge of +2. Counted from the valence-band top, the runs put the level (+2/+1) at 0.01 eV.", "With the Fermi level less than 1.79 eV below the conduction-band bottom its energy is below zero, so it would form until it had pushed the Fermi level back. No growth is in equilibrium with so unstable a crystal. ", "The size correction reaches 3.8 eV in the first supercell, so the energy at a charge of −3 and −4 is less sure. The level (+1/0) lies inside r²SCAN's own valence band, and would leave the gap if it moved with that edge to HSE06's. HSE06 often makes so wide a gap too narrow, by a few tenths of an eV or, in the widest, by over 2 eV, so levels may lie further from one edge or both than is given, and one just inside the true gap may be missed. The edges' error also passes into the formation energies of charged states, and of those with a shallow or localised carrier.", "The chemical potentials rest on energies at 0 K in r²SCAN, by our DFT code, of the elements, the host and any competing phases, each relaxed within its symmetry and searched for lower magnetic states in small cells. Those phases were picked from lists of known and predicted crystals by earlier calculations and learned potentials' estimates, so one may have been missed. Unmeasured cells that seem to be only the host with a little of the guest weren't counted."], "on HSE06": ["Our DFT code then relaxed the perfect cell and 14 of the defect's structures in HSE06, on the same lattice. The perfect cell's atoms moved by up to 0.01 Å, which gained 0.07 eV, and the defect's structures were given the same moves beforehand. The valence-band top and the gap of 5.78 eV are HSE06's by our DFT code for the crystal's own cell, whose atoms were relaxed likewise, but on a k-mesh and with its symmetry kept. That widened the gap by 0.01 eV.", "The study in r²SCAN has these doubts. At a charge of +2, but for the move of the valence-band top to HSE06's, holes are bound hardly more deeply than in the perfect crystal, if at all, and may lie on the host. So that charge isn't counted. Whether a charge more positive than +1 is stable isn't known, since that turns on an energy that this method can't give. The hybrid started only from its structures and what those became in the other hybrid, so a level beside a charge of +2 isn't settled here either.", "At each structure's end our DFT code searched for a lower electronic state, with the net spin free. The atoms were held in that search, so it can miss a state that is lower only once they have moved. For the states that count it found none more than 0.03 eV lower.", "At a charge of +2 the defect was also relaxed from the structure and spin that it has in DD-RSH-CAM, which gave no clearly lower state that it holds tightly. At a charge of +1 the defect was also relaxed from the structure and spin that it has in DD-RSH-CAM, which gave no clearly lower state that it holds tightly.", "With r²SCAN, VASP also relaxed the states that are stable or nearly so in a larger supercell, of 168 atoms whose images lie 13.9 Å apart, and corrected them likewise. That changed their energies by +0.02 eV at +1, +0.03 eV at 0, +0.04 eV at −1, +0.11 eV at −2, +0.19 eV at −3 and +0.56 eV at −4. One more state was run in that cell, but at a charge of +2, a carrier that was held in the first cell didn't stay localised there by our test, which can be too strict, so its energy is less sure. HSE06 wasn't run in that cell, and its energies at those charges are given the same changes. Any other charge takes the change of the nearest one that was repeated.", "As the Fermi level rises through the gap, the defect's charge goes from +1 to 0, then −1, then −2. (+1/0) lies 0.34 eV above the valence-band top and 5.45 eV below the conduction-band bottom. (0/−1) lies 0.88 eV above the valence-band top and 4.91 eV below the conduction-band bottom. (−1/−2) lies 2.60 eV above the valence-band top and 3.19 eV below the conduction-band bottom.", "Counting from the valence-band top, the study from r²SCAN's energies, in HSE06's gap of 5.77 eV on r²SCAN's structure, has (+2/+1) at 0.01 eV; (+1/0) at 0.58 eV; (0/−1) at 1.31 eV; (−1/−2) at 3.04 eV. Not all of that study's levels are settled.", "At a charge of −2, with two unpaired electrons and 85% of the atoms' spin on one Ni, it has 4 N at 1.94 to 2.00 Å, where Si had 4 N at 1.69 to 1.73 Å, and lies 0.3 Å off the site, and one N atom has moved 0.8 Å away from the defect's site. At a charge of −1, with three unpaired electrons and 67% of the atoms' spin on one Ni, it has 4 N at 1.83 to 1.89 Å, where Si had 4 N at 1.69 to 1.73 Å. At a charge of 0, with four unpaired electrons and 50% of the atoms' spin on one Ni, it has 4 N at 1.81 to 1.91 Å, where Si had 4 N at 1.69 to 1.73 Å. At a charge of +1, with five unpaired electrons and 39% of the atoms' spin on one Ni, it has 4 N at 1.79 to 1.89 Å, where Si had 4 N at 1.69 to 1.73 Å.", "The defect's own relaxation in HSE06 gained 0.20 eV at +2, 0.07 eV at +1, 0.10 eV at 0, 0.02 eV at −1, 0.04 eV at −2, 0.06 eV at −3 and 0.06 eV at −4.", "At a charge of −1 the defect can capture an electron from the conduction-band bottom, which frees 3.19 eV. The atoms then move, by 2.6 amu^½ Å in mass-weighted distance, and give 0.87 eV to phonons, so the emission peaks at 2.32 eV. Of that relaxation, 0.28 eV is the correction for the cell's size, mostly for the ions' polarisation beyond it. The motion and its forces are only those within the cell. By the forces that set off that motion, the phonons' mean energy is 113 meV. That makes the band 0.74 eV wide at half its height in the cold, and 0.75 eV at 300 K. The two states' parabolas cross 1.5 eV up, which is the classical barrier to capture without light. Any error in HSE06's gap passes into these energies. Stiff modes rule the phonons' mean energy, and far softer ones the atoms' motion, so that Huang–Rhys factor can't be trusted. This isn't the light of a transition within Ni's own d or f shells, which wasn't calculated. This hybrid's light, as it's calculated here, wasn't checked against measurement.", "Where Ni has a partly filled d or f shell, its levels are less sure, since its starting structures and spins come from semilocal functionals, and a hybrid too can misplace such a shell.", "HSE06 often makes so wide a gap too narrow, by a few tenths of an eV or, in the widest, by over 2 eV, so levels may lie further from one edge or both than is given, and one just inside the true gap may be missed.", "The search can miss holes that are trapped on separate anions, and the hybrid was given a further start for them only where its notes say so, on one choice of atoms. So a state with several holes may lie lower than any here, by some tenths of an eV or more, which would move or add levels on the valence band's side."], "on DD-RSH-CAM": ["Our DFT code then relaxed the perfect cell and 14 of the defect's structures in DD-RSH-CAM, on the same lattice. The perfect cell's atoms moved by up to 0.05 Å, which gained 0.35 eV, and the defect's structures were given the same moves beforehand. The valence-band top and the gap of 7.46 eV are DD-RSH-CAM's by our DFT code for the crystal's own cell, whose atoms were relaxed likewise, but on a k-mesh and with its symmetry kept. That widened the gap by 0.04 eV. DD-RSH-CAM's share of exact exchange falls from 100% at short range to 30% at long range, which is the inverse of the crystal's electronic permittivity, and is half way between at 0.4 Å.", "The study in r²SCAN has these doubts. At a charge of +2, but for the move of the valence-band top to HSE06's, holes are bound hardly more deeply than in the perfect crystal, if at all, and may lie on the host. So that charge isn't counted. Whether a charge more positive than +1 is stable isn't known, since that turns on an energy that this method can't give. The hybrid started only from its structures and what those became in the other hybrid, so a level beside a charge of +2 isn't settled here either.", "At each structure's end our DFT code searched for a lower electronic state, with the net spin free. The atoms were held in that search, so it can miss a state that is lower only once they have moved. For the states that count it found none more than 0.03 eV lower.", "At a charge of +2 the defect was also relaxed from the structure and spin that it has in HSE06, which gave no clearly lower state that it holds tightly. At a charge of +1 the defect was also relaxed from the structure and spin that it has in HSE06, which gave no clearly lower state that it holds tightly.", "With r²SCAN, VASP also relaxed the states that are stable or nearly so in a larger supercell, of 168 atoms whose images lie 13.9 Å apart, and corrected them likewise. That changed their energies by +0.02 eV at +1, +0.03 eV at 0, +0.04 eV at −1, +0.11 eV at −2, +0.19 eV at −3 and +0.56 eV at −4. One more state was run in that cell, but at a charge of +2, a carrier that was held in the first cell didn't stay localised there by our test, which can be too strict, so its energy is less sure. DD-RSH-CAM wasn't run in that cell, and its energies at those charges are given the same changes. Any other charge takes the change of the nearest one that was repeated.", "As the Fermi level rises through the gap, the defect's charge seems to go from +2 to +1, then 0, then −1, then −2. (+2/+1) isn't settled, and came out 0.91 eV above the valence-band top and 6.55 eV below the conduction-band bottom. (+1/0) lies 1.44 eV above the valence-band top and 6.02 eV below the conduction-band bottom. (0/−1) lies 1.68 eV above the valence-band top and 5.78 eV below the conduction-band bottom. (−1/−2) lies 3.12 eV above the valence-band top and 4.33 eV below the conduction-band bottom.", "Counting from the valence-band top, the study from r²SCAN's energies, in HSE06's gap of 5.8 eV, has (+2/+1) at 0.01 eV; (+1/0) at 0.58 eV; (0/−1) at 1.31 eV; (−1/−2) at 3.04 eV. That puts (+2/+1) 5.77 eV, (+1/0) 5.19 eV, (0/−1) 4.46 eV and (−1/−2) 2.73 eV below HSE06's conduction-band bottom. Not all of that study's levels are settled.", "At a charge of −2, with two unpaired electrons and 93% of the atoms' spin on one Ni, it has 4 N at 1.96 to 2.01 Å, where Si had 4 N at 1.69 to 1.73 Å, and lies 0.3 Å off the site, and one N atom has moved 0.8 Å away from the defect's site. At a charge of −1, with three unpaired electrons and 80% of the atoms' spin on one Ni, it has 4 N at 1.83 to 1.88 Å, where Si had 4 N at 1.69 to 1.73 Å. At a charge of 0, with four unpaired electrons and 59% of the atoms' spin on one Ni, it has 4 N at 1.81 to 1.95 Å, where Si had 4 N at 1.69 to 1.73 Å. At a charge of +1, with five unpaired electrons and 55% of the atoms' spin on one Ni and one N, it has 4 N at 1.87 to 2.00 Å, where Si had 4 N at 1.69 to 1.73 Å, and lies 0.3 Å off the site, and one N atom has moved 0.7 Å away from the defect's site. At a charge of +2, with four unpaired electrons and 59% of the atoms' spin on one Ni and two N, it has 4 N at 1.94 to 1.99 Å, where Si had 4 N at 1.69 to 1.73 Å, and lies 0.3 Å off the site, and one N atom has moved 0.8 Å away from the defect's site.", "The defect's own relaxation in DD-RSH-CAM gained 0.77 eV at +2, 0.56 eV at +1, 0.34 eV at 0, 0.11 eV at −1, 0.16 eV at −2, 0.31 eV at −3 and 0.29 eV at −4.", "At a charge of −1 the defect can capture an electron from the conduction-band bottom, which frees 4.33 eV. The atoms then move, by 2.7 amu^½ Å in mass-weighted distance, and give 1.01 eV to phonons, so the emission peaks at 3.32 eV. Of that relaxation, 0.28 eV is the correction for the cell's size, mostly for the ions' polarisation beyond it. The motion and its forces are only those within the cell. By the forces that set off that motion, the phonons' mean energy is 112 meV. That makes the band 0.79 eV wide at half its height in the cold, and 0.80 eV at 300 K. The two states' parabolas cross 2.7 eV up, which is the classical barrier to capture without light. Any error in DD-RSH-CAM's gap passes into these energies. Stiff modes rule the phonons' mean energy, and far softer ones the atoms' motion, so that Huang–Rhys factor can't be trusted. This isn't the light of a transition within Ni's own d or f shells, which wasn't calculated. This hybrid's light, as it's calculated here, wasn't checked against measurement.", "Where Ni has a partly filled d or f shell, its levels are less sure, since its starting structures and spins come from semilocal functionals, and a hybrid too can misplace such a shell.", "The search can miss holes that are trapped on separate anions, and the hybrid was given a further start for them only where its notes say so, on one choice of atoms. So a state with several holes may lie lower than any here, by some tenths of an eV or more, which would move or add levels on the valence band's side."]}, "run_times": ["HSE06 single point, with a search for lower states, in our DFT code, 2 runs (84 atoms): 339 to 485 s each on 8 vCPUs (AMD EPYC, Intel Xeon).", "HSE06 relaxation, with a search for lower states, in our DFT code, 15 runs (84 atoms): 338 to 11,779 s each on 8 vCPUs (AMD EPYC, Intel Xeon).", "HSE06 band edges of the host in our DFT code (14 atoms): 15 s on 16 vCPUs (AMD EPYC).", "HSE06 relaxation of the host's own cell in our DFT code (14 atoms): 46 s on 8 vCPUs (Intel Xeon).", "HSE06 band edges of the host in our DFT code (14 atoms): 40 s on 8 vCPUs (AMD EPYC).", "DD-RSH-CAM single point, with a search for lower states, in our DFT code, 2 runs (84 atoms): 1,360 to 1,640 s each on 8 vCPUs (AMD EPYC, Intel Xeon).", "DD-RSH-CAM relaxation, with a search for lower states, in our DFT code, 15 runs (84 atoms): 698 to 20,912 s each on 8 vCPUs (AMD EPYC, Intel Xeon).", "DD-RSH-CAM band edges of the host in our DFT code (14 atoms): 22 s on 16 vCPUs (AMD EPYC).", "DD-RSH-CAM relaxation of the host's own cell in our DFT code (14 atoms): 86 s on 8 vCPUs (AMD EPYC).", "DD-RSH-CAM band edges of the host in our DFT code (14 atoms): 120 s on 8 vCPUs (Intel Xeon).", "HSE06 single point of a reference in our DFT code, 2 runs (1 to 2 atoms): 13 to 205 s each on 8 vCPUs (AMD EPYC, Intel Xeon).", "r²SCAN single point, with a search for lower states, in our DFT code, 6 runs (84 atoms): 43 to 279 s each on 8 vCPUs (AMD EPYC, Intel Xeon).", "r²SCAN single point of a reference in our DFT code, 2 runs (1 to 2 atoms): 3 to 12 s each on 8 vCPUs (AMD EPYC, Intel Xeon)."]}